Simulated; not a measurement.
{"formula": "Cs2SrCu2Cl6", "space_group": "C2/m", "property": "orbital make-up of the electronic states", "method": {"name": "r²SCAN+rVV10, with Löwdin's projections of the states", "program": "our DFT code", "known_error": "In our tests on 61 crystals, our DFT code and VASP agreed within 0.05 eV on a centre and 1 point on a share nine times in ten, but another choice of orbitals often changes a share by 10 to 60% of itself, and typically moves a centre by 0.1 eV, or by 0.3 for an early metal's d and 0.7 for a metal's p."}, "notes": ["Our DFT code projects the states on free atoms' orbitals, made orthogonal by Löwdin's method, and our own script averages over energy, so counts and shares are approximate.", "A shell's centre is the mean energy of the middle 80% of its filled states, over all its element's atoms, and its marks are the means around their 10% and 90% points. Its count includes its share of the bonds, so a formally empty shell has one too.", "Energies are from the valence-band top, and states are counted down to −12 eV, or −17 for Cs 5p and Cl 3p. A shell may have gaps between its marks, so its centre is a mean and needn't be a level. Weight in a distant band can pull a mark far out, and the centre too.", "The shares of the highest filled and the lowest empty state are means over any states that are degenerate with them. Those within 0.3 eV can differ, since a flatter band nearby can outweigh that state.", "The empty d shell of Sr is projected on for the shares, and not for the counts.", "The empty d shell of Cs isn't projected on, so the other atoms' shares take in part of that weight.", "The d shell of Sr is wide enough to take in part of the neighbours' states, so its weight in the filled states can be too high.", "These states are calculated without spin–orbit coupling, which would split Cs 5p.", "The remaining notes are on the crystal's structure and ground state.", "r²SCAN binds monovalent Cu in halides too weakly against divalent Cu and the metal, by 0.3 to 0.5 eV for each Cu atom in our tests against measurement. So it makes the real CuCl, CuBr and CuI unstable, and halides with less Cu too stable.", "r²SCAN+rVV10 puts Cu's and Ag's filled d levels too high, so such a compound's gap is typically 1 to 2 eV too narrow, and can close."], "caution": "Some of these results are doubtful; see the notes after them.", "structure": {"cell": {"a": 13.102, "b": 7.546, "c": 7.766, "beta": 121.26}, "sites": [["Cs", "4i", 0.234, 0, 0.7169], ["Sr", "2a", 0, 0, 0], ["Cu", "4i", 0.4465, 0, 0.3037], ["Cl", "4i", 0.2524, 0, 0.1945], ["Cl", "8j", 0.0354, 0.2509, 0.298]], "relaxed_in": "r²SCAN+rVV10", "starting_structure": "a calculated one from the Alexandria database"}, "values": {"filled_shells": {"Cs 5p": {"electrons_per_atom": 6.0, "centre_eV": -8.19, "lower_mark_eV": -8.3, "upper_mark_eV": -8.1}, "Cu 3d": {"electrons_per_atom": 9.8, "centre_eV": -0.78, "lower_mark_eV": -3.1, "upper_mark_eV": -0.1}, "Cl 3p": {"electrons_per_atom": 5.7, "centre_eV": -3.58, "lower_mark_eV": -4.7, "upper_mark_eV": -2.1}}, "shares_within_0.3_eV_of_the_valence_band_top_percent": {"Cu 3d": 78, "Cl 3p": 18, "Sr 4d": 1, "the rest": 3}, "shares_within_0.3_eV_of_the_conduction_band_bottom_percent": {"Cl 3p": 8, "Cu 3d": 5, "Sr 4d": 1, "the rest": 86}, "shares_of_the_highest_filled_state_percent": {"Cu 3d": 74, "Cl 3p": 24, "the rest": 3}, "shares_of_the_lowest_empty_state_percent": {"Cu 3d": 5, "Cl 3p": 5, "Sr 4d": 1, "the rest": 89}}, "ground_state": {"method": "r²SCAN+rVV10", "program": "our DFT code", "energy_above_hull_meV_per_atom": 48, "magnetic_order": "none"}, "notes_on_the_results": {"notes": ["The highest energy at which Cs 5p holds most of the states is −8.11 eV, and the next band begins 2.45 eV above that.", "The rest of the states lies in shells that aren't named, such as most elements' outer s, or in no orbital, as between the atoms. At the conduction-band bottom it is so large that the named shells are a poor description. Most metals' empty p shells aren't projected on, so their neighbours' counts and shares take in part of that weight."]}, "run_times": {"this_property": ["Our DFT code, r²SCAN+rVV10 single point with density of states, 2 runs (11 atoms, 100 k-points, 900-point k-mesh for the density of states): 32 to 41 s each on 16 vCPUs (Intel Xeon).", "Of these, the runs added for the analysis of the shells (methods run: r²SCAN+rVV10) used 11 vCPU-minutes.", "Of these, the runs added for the analysis of the band edges (methods run: r²SCAN+rVV10) used 8.5 vCPU-minutes.", "A calculation may also rest on runs that weren't added for it."]}}